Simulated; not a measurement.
{"formula": "NiZr2S4", "space_group": "Cm", "property": "piezoelectric response", "method": {"name": "r²SCAN, from the Berry phases and stresses of strained cells, the Born charges and the vibrations at Γ, at 0 K", "program": "dft", "known_error": "In our tests of r²SCAN on three crystals like wurtzite, d₃₃ was 2 to 20% from the measured one, and a soft crystal's coefficients, or those whose electrons' and atoms' parts largely cancel, can be much further off."}, "notes": ["The coefficients are the independent ones of one domain, in Voigt's notation, with x along a and y in the plane of a and b. e is for a held strain, and d for a free crystal. Both change sign in the inverted crystal."], "caution": "Some of these results are doubtful; see the notes after them.", "structure": {"cell": {"a": 13.239, "b": 3.687, "c": 6.316, "beta": 118.49}, "sites": [["Ni", "2a", 0, 0, 0], ["Zr", "2a", 0.1767, 0, 0.8499], ["Zr", "2a", 0.6725, 0, 0.3342], ["S", "2a", 0.0494, 0, 0.3883], ["S", "2a", 0.3019, 0, 0.3035], ["S", "2a", 0.5443, 0, 0.8753], ["S", "2a", 0.8029, 0, 0.807]], "relaxed_in": "r²SCAN", "starting_structure": "a calculated one from the Materials Project"}, "values": {"largest_longitudinal_e_C_per_m2": null, "largest_longitudinal_d_pC_per_N": null, "largest_shear_d_pC_per_N": null, "size_of_hydrostatic_d_pC_per_N": null, "largest_longitudinal_g_mV_m_per_N": null, "largest_thickness_coupling_k2_percent": null, "largest_shear_thickness_coupling_k2_percent": null, "largest_clamped_film_e31f_C_per_m2": null, "largest_harvesting_figure_GPa": null, "e_C_per_m2": null, "d_pC_per_N": null}, "ground_state": {"method": "r²SCAN", "program": "dft", "energy_above_hull_meV_per_atom": 0, "magnetic_order": "none"}, "notes_on_the_results": {"notes": ["The numbers that follow are only as calculated, and are too unsure to count as results. In r²SCAN the least direct gap is only 0.18 eV, under our limit of 0.3 eV, below which the response to a field may not be converged.", "Piezoelectric stress coefficients, with x along a and y in the plane of a and b: e₁₁ = −0.01, e₁₂ = 0.09, e₁₃ = 0.02, e₁₅ = 0.11, e₂₄ = 0.12, e₂₆ = −0.19, e₃₁ = 0.08, e₃₂ = 0.29, e₃₃ = 0.17 and e₃₅ = −0.25 C/m².", "Elastic constants, with the atoms free and no field: C₁₁ = 118, C₁₂ = 49.9, C₁₃ = 48.8, C₂₂ = 177, C₂₃ = 33.5, C₃₃ = 148, C₄₄ = 45.9, C₅₅ = 43.3, C₆₆ = 45.3, C₁₅ = 6.1, C₂₅ = −9.5, C₃₅ = −17.4 and C₄₆ = −17.1 GPa.", "The longitudinal e is largest in size along (x, y, z) = (−0.51, 0.41, 0.75), at +0.37 C/m². Of that, +0.06 comes from the electrons with the atoms held, and +0.31 from the atoms' shifts.", "A plate's most nearly longitudinal thickness vibration has a coupling k² of up to 0.3%, with the plate's normal along (x, y, z) = (−0.54, 0.38, 0.75). Along it, the static permittivity with the cell held is 35.2, and the stiffness against stretching is 161 GPa. A shear thickness vibration's k² is up to 0.4%, with the normal along (x, y, z) = (−0.08, 0.00, 1.00). Its motion is along (x, y, z) = (0.98, 0.00, 0.21), with an e of 0.22 C/m² in size and a stiffness at zero field of 37.5 GPa. The static permittivity along that normal is 31.2.", "In a film that its substrate holds in the plane, the transverse coefficient e₃₁,f, which is the charge on its faces for a stretch in the plane, is up to 0.31 C/m² in size, with the film's normal along (x, y, z) = (0.47, 0.00, 0.88). With that normal, e₃₁,f is +0.31 C/m² for a stretch along (x, y, z) = (0.00, 1.00, 0.00), against +0.20 for one across that. Of the +0.31, +0.02 comes from the electrons with the atoms held, and +0.29 from the atoms' shifts, to which the vibration at 150 cm⁻¹ (47% Ni, 39% Zr and 14% S, by kinetic energy) gives +0.37. The harvesting figure e₃₁,f²/ε is up to 0.55 GPa, with the normal along (x, y, z) = (0.61, 0.00, 0.80), where e₃₁,f is 0.30 C/m² in size and the film's relative permittivity is 18.2.", "In size, the largest longitudinal d is 3.3 pC/N, along (x, y, z) = (−0.73, 0.00, 0.69). The largest voltage coefficient g of a plate with electrodes on its faces, which is d over the free crystal's permittivity, both along its normal, is 11.1 mV m/N, along (x, y, z) = (−0.79, 0.00, 0.62). The largest shear coefficient of any cut is 5.8 pC/N in size, with the field along (x, y, z) = (−0.16, 0.00, 0.99), and the shear in a plane that contains the field. The hydrostatic coefficient, which is the polarisation that an equal pressure on all sides gives, is 1.8 pC/N in size.", "The remaining notes are on the crystal's structure and ground state.", "In r²SCAN, a gap as narrow as this crystal's is often half the real one, or less."]}, "run_times": {"this_property": ["r²SCAN DFPT Γ-point phonons, permittivity and Born charges with their ground state (7 atoms, 288 k-points, further k-points of its own for the field's response): 74 s on 16 vCPUs (AMD EPYC).", "r²SCAN single point with Berry-phase polarisation, 9 runs (7 atoms, 1,008 k-points): 15 to 31 s each on 16 vCPUs, summing to 3.4 min.", "Together these used 74 vCPU-minutes."]}}